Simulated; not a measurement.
{"formula": "K2PtC2", "space_group": "P-3m1", "property": "electric field gradients and quadrupole couplings", "method": {"name": "r²SCAN", "program": "dft", "known_error": "In our tests on 74 crystals, 83 quadrupole couplings of various elements lay typically 10% from the measured ones, and within 25% four times in five, though small ones can be far off."}, "notes": ["The gradients are for atoms at rest. Vzz is the tensor's principal value of largest size. A coupling is the size of eQVzz/h, for the isotope's tabulated quadrupole moment Q (Stone, IAEA, INDC(NDS)-0833, 2021).", "Spin–orbit coupling is left out, which can move the gradients at and beside Pt. In our tests it moved some heavy elements' by next to nothing, and Bi's in Bi₂Se₃ by over half.", "The remaining notes are on the crystal's structure and ground state.", "In an intermetallic compound, boride, carbide or silicide of a transition metal, the gap in r²SCAN can be too wide as well as too narrow.", "With spin–orbit coupling a gap in r²SCAN is usually too narrow, so it needn't be nearer the real one than the gap without."], "values": {"sites": {"K": {"Vzz_1e21_V_per_m2": 2.69, "asymmetry": 0.0, "Vzz_axis": "along c", "isotope": "39K", "quadrupole_coupling_size_MHz": 3.93, "highest_NQR_line_MHz": 1.96}, "Pt": {"Vzz_1e21_V_per_m2": null}, "C": {"Vzz_1e21_V_per_m2": -4.61, "asymmetry": 0.0}}}, "structure": {"cell": {"a": 5.131, "c": 5.202}, "sites": [["K", "2d", "1/3", "2/3", 0.2784], ["Pt", "1a", 0, 0, 0], ["C", "2c", 0, 0, 0.3783]], "relaxed_in": "r²SCAN", "starting_structure": "a calculated one from the Materials Project"}, "ground_state": {"method": "r²SCAN", "program": "dft", "energy_above_hull_meV_per_atom": 0, "magnetic_order": "none"}, "notes_on_the_results": {"notes": ["In 10²¹ V/m², Vzz comes out as −89.8 (asymmetry 0.00) at Pt. That isn't given as a value, since it's what is left of large parts that cancel, on which our codes have disagreed."]}, "run_times": {"this_property": ["r²SCAN single point with electric field gradients (5 atoms, 448 k-points): 5 s on 4 vCPUs (AMD EPYC)."]}}